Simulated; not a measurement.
{"film": "NiSi", "face": "NiSi(010)", "precursor": "Ni(iPr-amd)2", "co_reactants": ["SiHCl3", "H2"], "abbreviations": {"HiPr-amd": "N,N'-diisopropylacetamidine, C8H18N2", "iPr-amd": "N,N'-diisopropylacetamidinate, C8H17N2"}, "about": "A calculated cycle of thermal atomic layer deposition (ALD), in growth on one face of the film itself, so it says nothing of nucleation on another material. Its values are calculated, and use a measurement only where they say so. The precursor and the process may never have been tried, and volatility wasn't calculated. * marks an adsorbed species, (g) a gas and (s) a solid. Formulas show which atoms are joined, and no multiple bonds.", "caveat": "In rev-vdW-DF2's tests of this slab with Cl, CO and an adatom, a finer k-mesh than the energies' moved an energy of adsorption by up to 0.01 eV (0.9%), a wider cell (where the site was the same) by 0.05 eV (3.9%), and more held layers by 0.03 eV (2.3%), where the percentages are of those energies' mean size. Large adsorbates in the wide cell also shift the top atoms sideways, by up to 0.5 Å, which those tests don't cover. ", "series": ["Thermal ALD on NiSi(010) with SiHCl3 and then H2, in which the metal's precursor changes", "Thermal ALD on NiSi(010) from Ni(iPr-amd)2, in which the co-reactant changes", "Thermal ALD from Ni(iPr-amd)2 and SiHCl3 and then H2, in which the film or its face changes"], "conditions": "Ni(iPr-amd)2 at 10 Pa for 2 s, then SiHCl3 at 100 Pa for 10 s, then H2 at 100 Pa for 10 s, each followed by 5 s in vacuum.", "method": {"slab": "The slab was cut from the crystal at rev-vdW-DF2's lattice (a = 5.156, b = 3.364, c = 5.600 Å), and is 6.7 Å thick, with its lowest 40% of atoms held and Ni and Si outermost. In rev-vdW-DF2 its surface energy is 16% above that of the lowest face that was tried, (111), at chemical potentials midway between those of the film's equilibria with its two neighbouring solids.", "dft": "Plane-wave PAW DFT in our DFT code. Each adsorbed fragment and each step was calculated alone on a slab about 11 to 14 Å wide. Learned potentials proposed poses and paths, and rev-vdW-DF2 gave the structures and the adsorbates' harmonic vibrations. r²SCAN+rVV10, optB88-vdW and RPBE are single points on those. optB88-vdW is close kin to rev-vdW-DF2, so their agreement shows little. RPBE has no dispersion, and can leave a molecule unbound on those structures, which acts as a false barrier to its landing, so its kinetics means little for bulky precursors.", "network": "The steps were listed by rule: the loss of each ligand, the scissions of small fragments, chosen transfers of H and of ligands, and the ways to volatile products. A step outside that list may be faster. A metal complex or silane that any of our cycles doses is taken only in the pose in which it lands, even where a step makes it on the face. Some have a form that is lower by 0.2 to about 2 eV, so such a step can be far too slow. A larger ligand breaks down only by the one or two routes that a rough search with the learned potential PET-MAD found easiest, and takes H in one order. That choice matters: for one Ru precursor, adding other cycles' carbon fragments cut the growth 7 to 600 times, and the precursor's own deposition thousands of times.", "rates": "Harmonic transition-state theory, on the adsorbates' own modes less a saddle's lowest, with those under 50 cm⁻¹ raised to that, and ideal gases with their full entropy. There's no tunnelling, and equivalent paths count once. Diffusion and a molecule's landing in its adsorbed state are assumed to have no barrier. An atom joins or leaves a solid, with no barrier, as a bare adatom. On a flat face a lone one usually lies well above the solid, so the last ligand may leave more easily at a real step or island. A metal atom can also do so with one of the face's O, as at a kink, and in a further run with one halogen. Either can give etching, which may or may not be real. Where DFT's layers of a compound film's own elements, or of Al or Zn, gather into islands, atoms also pass straight between those and the solids, which can speed etching as well as growth, though a step's values are a lone adatom's. Other atoms first have to leave theirs.", "simulation": "Our own mean-field rate equations, with 15 sites a nm² and nothing fitted to measurements, ran from the clean face for up to 100 cycles. Residues can go on building up for thousands, so even a growth that isn't marked as still changing may later fall, or stop. By-products never return, one with a metal, Si or B but no C or H leaves no faster than its vapour pressure in that functional allows (where it isn't also a reactant, and the calculated solids and 100 Pa of O2 can make it up; RPBE's is often many powers of ten above the others', and can give false etching), and the face keeps its structure. In a cycle, residues stay on top and block the face, and a solid that their chemical potentials favour is only noted. The precursor was also run by itself, on the steps that all its cycles on this face share, and once more with its metal's carbides, nitrides, oxides and phosphides free to grow and one atomic layer of the film within reach. Any carbon of its own can also become graphite, with no barrier, in a third such run, and in no other. In those three its own O, and its N except on a nitride, are crowded as its other fragments are. No other solid has a surface of its own, so the model can miss the growth of an oxide that ends a real window. The cycles ended sooner only where they repeated exactly, or were very slow to integrate. Any others are marked as still changing if their deposit varied by over 5% plus 0.005 atoms a nm² in the last 30, unless they swing. A swing's mean can depend on the time steps. The metal and each calculated compound of the film's two elements can grow, with no barrier to nucleation or to mixing, though a bare metal atom reaches a compound only through its pure solid, and one atomic layer of the earlier film can react in each cycle, or in the whole of a reactant's run by itself. Many windows rest on that depth. Si or B that nothing takes up stays adsorbed, so its dose limits itself by assumption. Bare foreign adatoms that are under 1e-20 a site name no solid, unless the face also holds islands of them, or bare carbon chains.", "crowding": "A fragment's binding weakens as in DFT's layers of it, or of one with the same two or more atoms other than H, and steeply beyond the densest, which a small cell can make too sharp for a large ligand. Any other, and NH3, is raised by the layer's spreading pressure times its van der Waals footprint, and if it's volatile by at most its binding. Any attraction in DFT's layers is left out, unless single atoms gather into islands. A gas with a calculated vapour pressure counts as volatile above 1e-4 Pa, a sharp switch that can itself start or stop the growth. Only this cycle's own layers lend their curves, so another cycle on this face may crowd the same fragment differently. A molecule that may lie on top of the layer takes almost no room, so one that evaporates slowly can pile up past a layer. A metal complex's saddle is raised as its reactants are, and any other by the mean of its two sides. There are no hydrogen bonds between unlike species, so NH3 and H2O are hindered too much. In 5678 of our rev-vdW-DF2 calculations of a fragment or a saddle in a layer of another, made after this rule was chosen, the mean rise was 0.52 eV, and 0.80 eV by this rule, whose mean error was 0.50 eV (77% of the rises' mean size). 40% of those layers were of O, CO, Cl or F, and 75% on pure metals. A full layer can jam, since a step's products need their whole size in it, which can give a false lack of growth. Growth can be very sensitive to those sizes: making one residue 7% smaller cut one cycle's a hundredfold, and giving fragments that differ only in H their own sizes, in place of one, moved some onsets by over 200 K, in several functionals alike. The model also assumes that H crowds only H, that bare metal atoms crowd only each other, that a co-reactant's own O, N, halogen, Si, B, Al or Zn species crowd only each other (but for O beside a halide or oxide precursor), and that all the rest crowd each other. In DFT's layers those groups do crowd each other. The assumption stands in for a real layer's defects and for reactions on top of it, so the groups' amounts can add up to more than a real face holds. One further run has a single group. Where a layer was calculated in two cells, and its lone fragment binds more strongly in the wider one than in the narrower, that gain is left out, as is any smaller repulsion."}, "checks_against_measurements": ["This model missed our pass mark against published processes (70% of each outcome right, and temperatures within 50 K, better than guessing their median and 75% in order). So did an earlier version, whose cases guided its changes. It ran at its own doses, on flat faces, and is fitted to no case, but wasn't built blind to any. Growth counted, self-limited or not, at any temperature that the paper tried, unless one foreign solid stayed favoured. The figures are rev-vdW-DF2's. Its new cases are too few for a pass. Of 6 processes that grew the metal, it grew it in 3, but all of those are just old cases with one more dose. In 6 that grew an oxide or a nitride, it grew no metal, but nothing else either. For 7 precursors, its temperatures of decomposition were a mean 219 K from the published ones (42% of the absolute temperature; +162 K with its sign), or 120 K (23%; +40 K) if their carbon can become graphite, against 85 K for guessing their median. Many of the published ones are only upper bounds, and one is disputed. On the old cases, which are no test of the changes, it grew the metal in 19 of the 24 that did (RPBE in 4, and rev-vdW-DF2 in 2 if every adsorbate crowds every other), and wrongly in 3 of the 11 that didn't. It was off by 78 K (16%; +58 K) in 18 lowest reported temperatures of growth, against 47 K for guessing, and by 267 K (50%; +255 K) in 8 of decomposition, or 126 K (24%; +37 K) with graphite, against 86 K. Temperatures outside 50 to 650 °C count as those ends, and without graphite 9 of the 15 precursors didn't decompose below 650 °C. Most of the processes that grew the metal burn the ligands of Ru, Rh or Ir, and none confirms the model's growth from a chloride, or of a silicide or an aluminide.", "The model also missed our pass mark on published processes for Co, Cu, Ni, Pt, W and four nitrides, with no silicide or aluminide among them. They were listed beforehand, but the model was then changed after runs on closely related cycles, and a few weren't calculated. In rev-vdW-DF2 it grew the metal in 13 of 15 that did (7 if every adsorbate crowds every other, and 4 in RPBE), though two of those were only a Cu precursor's own decomposition. The count stayed at 13 until more of nitrogen's steps were added, which made it 14, but that came after these results had been seen, so the gain is no test. It grew the metal in just 2 of 12 more that had been set aside as poorer tests. It grew a conducting nitride in 2 of 10 that did, and only from 450 °C. Of 28 that gave an oxide, another nitride or nothing, it wrongly grew the conductor in 11 (4 with that crowding), and nothing in 14. With O₂ or O₃ as the only co-reactant, all 12 processes of Co, Cu, Ni and W really gave oxides, but it gave the metal in 7. It was off by a mean 122 K (23% of the absolute temperature; +89 K with its sign) in 11 lowest reported temperatures of growth, most of all on the nitrides, against 79 K for guessing their median. In 11 temperatures of decomposition, many only bounds and none on Cu or Ni, it was off by 264 K (51%; +264 K), or 135 K (26%; +84 K) with graphite, against 66 K. Those figures count as 650 °C the 2 that didn't grow below that, and the 7 that didn't decompose (1 with graphite).", "Against the tabulated enthalpies of 26 whole reactions of 12 precursors (halides, carbonyls and RuO₄), for each molecule of precursor, the mean absolute error was 1.57 eV (47% of the mean size) in rev-vdW-DF2, 1.59 (47%) in r²SCAN+rVV10, 1.94 (57%) in optB88-vdW and 1.76 (52%) in RPBE. Every one was too far uphill in every method, so the methods' spread doesn't show this error. VASP repeated three of them in all but RPBE, and was a further 0.05 to 0.36 eV uphill (2% to 13% of the error). In rev-vdW-DF2, 93 differences between them of over 0.3 eV (5.1 on average) were 15% off, and 95% had the right sign. So rev-vdW-DF2 missed our pass mark (0.5 eV and 15%). For 3 that burn two precursors' ligands, the mean absolute error was 5.53 eV (8.9% of the mean size) in rev-vdW-DF2, 4.46 (7.1%) in r²SCAN+rVV10, 5.67 (9.1%) in optB88-vdW and 4.88 (7.8%) in RPBE. So rev-vdW-DF2 missed our pass mark (the same).", "Against 15 barriers of small molecules on Ru, Rh, Ir and NiAl, derived from measurements (three are those of functionals that match molecular beams, one of them RPBE), the mean absolute error was 0.41 eV (46% of the mean size) in rev-vdW-DF2, 0.50 (55%) in r²SCAN+rVV10, 0.35 (39%) in optB88-vdW and 0.16 (18%) in RPBE. On average rev-vdW-DF2 put the 7 from the gas 0.56 eV (77%) too low, the 5 splittings on the surface 0.29 eV (31%) too low and the 3 recombinations 0.28 eV (22%) too high. In rev-vdW-DF2, 29 differences between them of over 0.2 eV (0.87 on average) were 58% off, and 86% had the right sign. So rev-vdW-DF2 missed our pass mark (0.2 eV and 25%, with differences under 50% off and 85% right in sign). RPBE met it. Trends between faces are barely tested. No measured case had a halogen, a precursor or a large ligand, or was on Mo or a silicide.", "Against 9 binding energies of H, O and small molecules on Ru, Rh and Ir, derived from measurements, the mean absolute error was 0.33 eV (29% of the mean size) in rev-vdW-DF2, 0.49 (43%) in r²SCAN+rVV10, 0.33 (29%) in optB88-vdW and 0.29 (25%) in RPBE. In rev-vdW-DF2, all of them were too strong. RPBE's error is mostly that of NH₃ and two alkanes, which it binds too weakly or not at all. In rev-vdW-DF2, 7 differences between them of over 0.2 eV (0.61 on average) were 25% off, and 100% had the right sign. So rev-vdW-DF2 missed our pass mark (0.2 eV and 25%, with differences under 50% off and 85% right in sign). Trends between faces are barely tested. No measured case had a halogen, a precursor or a large ligand, or was on Mo or a compound."], "this_network": {"fragments": 107, "steps": {"with a saddle": 147, "with no saddle on their lowest proposed path": 2, "with an estimated top": 3, "dropped, since a fragment of theirs falls apart by itself": 1}, "layers": 18}, "how_steps_are_given": "Each functional's list is the reaction energy and the barrier (electronic, in eV), and log10 of the rate constant per second at 200, 300 and 400 °C. All are for the bare face, and count from reactants that lie apart, so crowding changes them. A rate is the constant times each reactant's coverage, and a landing's is for one site at its dose's pressure. The bonds and the prefactor are rev-vdW-DF2's, and the prefactor goes with the electronic barrier at 300 °C. The lists of fastest steps rank only scissions, chosen transfers and desorption, and not additions or most other reverse steps, which may be faster.", "cycle": {"simulation": "rev-vdW-DF2's at 325 °C", "outcome": "self-limited growth, off the film's composition, with solid Si3N4 favoured", "its last cycle's balance for each Ni atom, to two figures, without traces but with side reactions, which an endless supply of gas can make huge": "Ni(iPr-amd)2(g) + 14 SiHCl3(g) + 0.84 H2(g) → 0.0079 Ni31Si12(s) + 0.37 Ni2Si(s) + 0.9 CH3CH(CH3)NCHCH3(g) + 0.92 CH3CH(CH3)NCCH2(g) + 0.15 SiCl4(g) + 0.48 CH3CHCH2(g) + 0.79 CH3CCH(g) + 13 SiCl2(g) + 0.31 CH3CN(g) + 0.9 C2H4(g) + 0.29 C2H2(g) + 15 HCl(g) + 1.9 NH3(g)", "route": "One closed route along that cycle's net flows, for one unit of Ni2Si. Others run beside it, so its net reaction needn't be the balance.", "net": {"reaction": "2 Ni(iPr-amd)2(g) + SiHCl3(g) + 3 H2(g) → Ni2Si(s) + 4 CH3CH(CH3)NCHCH3(g) + 4 CH3CCH(g) + 3 HCl(g) + 4 NH3(g)", "electronic energy, and free energy at 200, 300 and 400 °C with each gas at 1 bar, in eV": {"rev-vdW-DF2": [8.04, -0.22, -1.83, -3.42], "r²SCAN+rVV10": [8.81, 0.55, -1.06, -2.65], "optB88-vdW": [8.54, 0.28, -2.93], "RPBE": [4.33, -3.93, -5.54, -7.13]}, "by_other_methods": {"about": "Enthalpy at 298 K, partly from measurement. The gases and the solid's free atoms are in each method, in Gaussians, with rev-vdW-DF2's vibrations. The atoms condense by their elements' measured enthalpies of sublimation (CRC Handbook, 2000), and a compound forms from its elements in rev-vdW-DF2. It has no spin–orbit coupling, whose lowering of a heavy atom would put deposition further downhill. No rate or simulation uses it. Against the tabulated enthalpies of 12 reductions of gaseous halides and oxides by H₂, the mean absolute error was 0.46 eV (20% of the mean size) in ωB97M-V, 0.55 (23%) in ωB97M(2) and 0.35 (15%) in CCSD(T). So ωB97M-V missed our pass mark (0.5 eV and 15%). On the 26 reactions by which the slabs' methods were checked, the mean absolute error was 0.72 eV (21% of the mean size) in ωB97M-V, 0.85 (25%) in ωB97M(2) and 0.32 (9.4%) in CCSD(T). On the 3 that burn ligands, the mean absolute error was 1.68 eV (2.7% of the mean size) in ωB97M-V, 1.68 (2.7%) in ωB97M(2) and 0.32 (2.1%) in CCSD(T) (on the 1 that gave a value). No scored case had Rh or Ir. The double hybrid ωB97M(2) can break down on Ni and Co complexes: it gives 4.0 eV for Ni(CO)4 → Ni + 4 CO, over twice CCSD(T)'s 1.9. No scored case had Co.", "enthalpy_at_25_°C_eV": {"ωB97M-V": 6.98, "ωB97M(2)": 7.49}}}, "doses": [{"dose": "Ni(iPr-amd)2", "sum": "2 Ni(iPr-amd)2(g) → 2 Ni* + 4 CH3CH(CH3)NCHCH3(g) + 4 CH3CCH(g) + 4 H2(g) + 4 N*", "steps": [{"step": "Ni(iPr-amd)2(g) → Ni(iPr-amd)2*", "times": "2", "rev-vdW-DF2": [-4.24, 0.0, 3.6, 3.6, 3.6], "r²SCAN+rVV10": [-4.64, 0.0, 3.6, 3.6, 3.6], "optB88-vdW": [-4.41, 0.0, 3.6, 3.6, 3.6], "RPBE": [0.0, 0.4, -0.7, -1.4]}, {"step": "Ni(iPr-amd)2* → Ni(iPr-amd)* + iPr-amd*", "times": "2", "rev-vdW-DF2": [-2.22, 0.11, 10.6, 10.8, 11.0], "r²SCAN+rVV10": [-2.45, 0.02, 11.6, 11.7, 11.7], "optB88-vdW": [-1.96, 0.29, 8.6, 9.2, 9.6], "RPBE": [0.0, 13.0, 12.9, 12.8], "bonds_at_the_saddle": "Ni–N 2.11 Å", "log10_prefactor": 11.8}, {"step": "Ni(iPr-amd)* → Ni* + iPr-amd*", "times": "2", "rev-vdW-DF2": [-0.06, 2.6, 4.4, 5.6], "r²SCAN+rVV10": [-0.13, 1.1, 1.3, 3.3, 4.7], "optB88-vdW": [-0.14, 0.87, 3.7, 5.3, 6.4], "RPBE": [-0.5, 1.9, 3.5], "bonds_at_the_saddle": "Ni–N 3.81 Å", "log10_prefactor": 13.0}, {"step": "iPr-amd* → CH3CH(CH3)NCCH3* + CH3CH(CH3)N*", "times": "4", "rev-vdW-DF2": [-0.78, 0.8, 4.7, 6.1, 7.1], "r²SCAN+rVV10": [-0.92, 0.81, 4.6, 6.0, 7.0], "optB88-vdW": [-0.82, 5.2, 6.5, 7.4], "RPBE": [-0.73, 0.94, 3.2, 4.8, 6.0], "bonds_at_the_saddle": "C–N 2.13 Å", "log10_prefactor": 13.1}, {"step": "CH3CH(CH3)N* → CH3C(CH3)N* + H*", "times": "4", "rev-vdW-DF2": [0.19, 1.03, 3.7, 5.3, 6.4], "r²SCAN+rVV10": [0.14, 1.08, 3.0, 4.8, 6.0], "optB88-vdW": [0.19, 1.03, 3.6, 5.2, 6.4], "RPBE": [0.1, 1.08, 3.0, 4.8, 6.0], "bonds_at_the_saddle": "C–H 1.61 Å", "log10_prefactor": 14.3}, {"step": "CH3C(CH3)N* → CH3C(CH2)N* + H*", "times": "4", "rev-vdW-DF2": [-0.14, 0.78, 5.1, 6.3, 7.1], "r²SCAN+rVV10": [-0.32, 0.79, 5.1, 6.2, 7.1], "optB88-vdW": [-0.12, 0.79, 5.0, 6.2, 7.0], "RPBE": [0.2, 0.99, 3.0, 4.5, 5.6], "bonds_at_the_saddle": "C–H 1.58 Å", "log10_prefactor": 13.2}, {"step": "CH3C(CH2)N* → CH2C(CH2)N* + H*", "times": "4", "rev-vdW-DF2": [-0.12, 0.67, 6.5, 7.5, 8.2], "r²SCAN+rVV10": [-0.26, 0.65, 6.7, 7.7, 8.4], "optB88-vdW": [-0.09, 0.77, 5.4, 6.6, 7.5], "RPBE": [0.02, 0.8, 5.1, 6.4, 7.2], "bonds_at_the_saddle": "C–H 1.57 Å", "log10_prefactor": 13.4}, {"step": "CH2C(CH2)N* → CH2C(CH)N* + H*", "times": "4", "rev-vdW-DF2": [0.55, 1.2, 1.7, 3.7, 5.1], "r²SCAN+rVV10": [0.51, 1.24, 1.2, 3.2, 4.7], "optB88-vdW": [0.56, 1.25, 1.1, 3.2, 4.6], "RPBE": [0.66, 1.31, 0.4, 2.6, 4.2], "bonds_at_the_saddle": "C–H 2.02 Å", "log10_prefactor": 14.2}, {"step": "CH3CH(CH3)NCCH3* + H* → CH3CH(CH3)NCHCH3*", "times": "4", "rev-vdW-DF2": [0.01, 5.2, 6.5, 7.5], "r²SCAN+rVV10": [0.09, 0.85, 4.2, 5.7, 6.7], "optB88-vdW": [0.04, 0.79, 4.8, 6.2, 7.2], "RPBE": [0.01, 0.8, 4.7, 6.1, 7.1], "bonds_at_the_saddle": "C–H 1.82 Å", "log10_prefactor": 13.1}, {"step": "CH3CH(CH3)NCHCH3* → CH3CH(CH3)NCHCH3(g)", "times": "4", "rev-vdW-DF2": [2.2, 2.2, -3.6, 0.3, 3.1], "r²SCAN+rVV10": [2.57, 2.57, -7.6, -3.0, 0.3], "optB88-vdW": [2.23, 2.23, -3.9, 0.0, 2.8], "RPBE": [0.8, 0.8, 11.3, 12.6, 13.1], "log10_prefactor": 19.7}, {"step": "CH2C(CH)N* → CH2CCH* + N*", "times": "4", "rev-vdW-DF2": [-0.86, 1.38, -0.6, 1.9, 3.7], "r²SCAN+rVV10": [-1.09, 1.48, -1.6, 1.1, 3.0], "optB88-vdW": [-0.89, 1.34, -0.1, 2.3, 4.0], "RPBE": [-0.83, 0.0, 2.4, 4.1], "bonds_at_the_saddle": "C–N 2.19 Å", "log10_prefactor": 14.1}, {"step": "CH2CCH* + H* → CH3CCH*", "times": "4", "rev-vdW-DF2": [0.06, 1.0, 3.1, 4.9, 6.1], "r²SCAN+rVV10": [1.17, 1.3, 3.4, 4.9], "optB88-vdW": [0.05, 0.99, 3.2, 5.0, 6.3], "RPBE": [-0.16, 0.92, 4.0, 5.6, 6.8], "bonds_at_the_saddle": "C–H 1.62 Å", "log10_prefactor": 13.7}, {"step": "CH3CCH* → CH3CCH(g)", "times": "4", "rev-vdW-DF2": [2.69, 2.69, -10.2, -5.4, -2.0], "r²SCAN+rVV10": [3.03, 3.03, -13.8, -8.4, -4.6], "optB88-vdW": [2.63, 2.63, -9.6, -4.9, -1.6], "RPBE": [1.9, 1.9, -1.8, 1.5, 3.9], "log10_prefactor": 18.2}, {"step": "2 H* → H2*", "times": "4", "rev-vdW-DF2": [0.8, 1.15, 1.7, 3.8, 5.2], "r²SCAN+rVV10": [1.01, 1.35, -0.4, 2.0, 3.7], "optB88-vdW": [0.84, 1.24, 0.8, 3.0, 4.6], "RPBE": [0.77, 1.17, 1.5, 3.6, 5.1], "bonds_at_the_saddle": "H–H 1.38 Å", "log10_prefactor": 13.9}, {"step": "H2* → H2(g)", "times": "4", "rev-vdW-DF2": [0.1, 0.1, 13.0, 13.1, 13.1], "r²SCAN+rVV10": [0.2, 0.2, 13.0, 13.1, 13.1], "optB88-vdW": [0.05, 0.05, 13.0, 13.1, 13.1], "RPBE": [-0.11, 0.0, 13.0, 13.1, 13.1], "log10_prefactor": 13.9}]}, {"dose": "SiHCl3", "sum": "2 Ni* + SiHCl3(g) → Ni2Si(s) + HCl(g) + 2 Cl*", "steps": [{"step": "SiHCl3(g) → SiHCl3*", "rev-vdW-DF2": [-1.02, 0.0, 4.8, 4.8, 4.8], "r²SCAN+rVV10": [-1.24, 0.0, 4.8, 4.8, 4.8], "optB88-vdW": [0.0, 4.8, 4.8, 4.8], "RPBE": [0.14, 0.14, -1.1, -0.7, -0.3]}, {"step": "SiHCl3* → SiCl3* + H*", "rev-vdW-DF2": [-0.49, 0.01, 12.4, 12.4, 12.4], "r²SCAN+rVV10": [-0.56, 0.0, 12.4, 12.4, 12.4], "optB88-vdW": [-0.56, 0.0, 12.5, 12.5, 12.5], "RPBE": [0.0, 12.6, 12.6, 12.6], "bonds_at_the_saddle": "Si–H 1.89 Å", "log10_prefactor": 12.5}, {"step": "SiCl3* → SiCl2* + Cl*", "rev-vdW-DF2": [-0.71, 0.1, 11.0, 11.2, 11.3], "r²SCAN+rVV10": [-0.87, 0.12, 10.9, 11.1, 11.2], "optB88-vdW": [-0.66, 0.17, 10.3, 10.6, 10.8], "RPBE": [-0.67, 0.31, 8.8, 9.4, 9.8], "bonds_at_the_saddle": "Si–Cl 2.67 Å", "log10_prefactor": 12.1}, {"step": "SiCl2* → SiCl* + Cl*", "rev-vdW-DF2": [-0.34, 0.41, 8.3, 9.1, 9.6], "r²SCAN+rVV10": [-0.32, 0.52, 7.1, 8.1, 8.8], "optB88-vdW": [-0.3, 0.41, 8.3, 9.1, 9.6], "RPBE": [-0.4, 0.43, 8.1, 8.9, 9.4], "bonds_at_the_saddle": "Si–Cl 2.30 Å", "log10_prefactor": 12.7}, {"step": "SiCl* → Cl* + Si*", "rev-vdW-DF2": [0.02, 0.48, 7.3, 8.2, 8.8], "r²SCAN+rVV10": [-0.08, 0.54, 6.7, 7.7, 8.4], "optB88-vdW": [0.05, 0.48, 7.3, 8.2, 8.8], "RPBE": [0.17, 5.7, 6.9, 7.7], "bonds_at_the_saddle": "Si–Cl 2.17 Å", "log10_prefactor": 12.4}, {"step": "Cl* + H* → HCl*", "rev-vdW-DF2": [1.55, 1.62, -3.3, -0.4, 1.6], "r²SCAN+rVV10": [1.82, 1.88, -6.1, -2.7, -0.3], "optB88-vdW": [1.58, 1.67, -3.8, -0.8, 1.3], "RPBE": [1.44, 1.62, -3.2, -0.3, 1.7], "bonds_at_the_saddle": "Cl–H 1.50 Å", "log10_prefactor": 13.9}, {"step": "HCl* → HCl(g)", "rev-vdW-DF2": [11.7, 12.0, 12.2], "r²SCAN+rVV10": [0.28, 0.28, 11.2, 11.6, 11.8], "optB88-vdW": [0.26, 0.26, 11.5, 11.8, 12.1], "RPBE": [-0.13, 0.0, 13.0, 13.1, 13.1], "log10_prefactor": 14.1}, {"step": "Ni* → Ni(s)", "times": "2", "reaction_energy_eV": {"rev-vdW-DF2": 0.43, "r²SCAN+rVV10": 0.46, "optB88-vdW": 0.39, "RPBE": 0.47}}, {"step": "1/2 Ni(s) + Si* → 1/2 NiSi2(s)", "times": "4", "reaction_energy_eV": {"rev-vdW-DF2": -0.22, "r²SCAN+rVV10": -0.22, "optB88-vdW": -0.22, "RPBE": -0.21}}, {"step": "0.62 NiSi2(s) → 0.02 Ni31Si12(s) + Si*", "times": "3.226", "reaction_energy_eV": {"rev-vdW-DF2": -0.07, "r²SCAN+rVV10": -0.06, "optB88-vdW": -0.05, "RPBE": -0.07}}, {"step": "2/7 Ni31Si12(s) + Si* → 31/7 Ni2Si(s)", "times": "0.2258", "reaction_energy_eV": {"rev-vdW-DF2": -0.96, "r²SCAN+rVV10": -1.01, "optB88-vdW": -0.88, "RPBE": -0.92}}]}, {"dose": "H2", "sum": "7 H2(g) + 2 Cl* + 4 N* → 2 HCl(g) + 4 NH3(g)", "steps": [{"step": "H2(g) → H2*", "times": "7", "rev-vdW-DF2": [-0.1, 0.0, 4.6, 4.6, 4.6], "r²SCAN+rVV10": [-0.2, 0.0, 5.6, 5.4, 5.3], "optB88-vdW": [-0.05, 0.0, 4.1, 4.2, 4.3], "RPBE": [0.11, 0.11, 2.4, 2.8, 3.1]}, {"step": "H2* → 2 H*", "times": "7", "rev-vdW-DF2": [-0.8, 0.35, 9.9, 10.4, 10.8], "r²SCAN+rVV10": [-1.01, 0.33, 10.0, 10.5, 10.8], "optB88-vdW": [-0.84, 0.4, 9.4, 10.0, 10.4], "RPBE": [-0.77, 0.39, 9.4, 10.0, 10.4], "bonds_at_the_saddle": "H–H 1.38 Å", "log10_prefactor": 13.5}, {"step": "Cl* + H* → HCl*", "times": "2", "values": "as above"}, {"step": "HCl* → HCl(g)", "times": "2", "values": "as above"}, {"step": "H* + N* → NH*", "times": "4", "rev-vdW-DF2": [-0.16, 1.19, 0.9, 3.1, 4.6], "r²SCAN+rVV10": [-0.1, 1.38, -1.1, 1.4, 3.2], "optB88-vdW": [-0.13, 1.26, 0.2, 2.5, 4.1], "RPBE": [-0.25, 1.2, 0.8, 3.0, 4.5], "bonds_at_the_saddle": "N–H 1.53 Å", "log10_prefactor": 13.6}, {"step": "NH* + H* → NH2*", "times": "4", "rev-vdW-DF2": [0.29, 1.36, -0.4, 2.0, 3.7], "r²SCAN+rVV10": [0.41, 1.58, -2.8, 0.0, 2.0], "optB88-vdW": [0.33, 1.42, -1.1, 1.4, 3.2], "RPBE": [0.21, 1.35, -0.4, 2.0, 3.7], "bonds_at_the_saddle": "N–H 1.54 Å", "log10_prefactor": 13.9}, {"step": "NH2* + H* → NH3*", "times": "4", "rev-vdW-DF2": [0.31, 0.93, 3.9, 5.5, 6.7], "r²SCAN+rVV10": [0.4, 1.02, 2.9, 4.7, 6.0], "optB88-vdW": [0.36, 0.97, 3.4, 5.2, 6.4], "RPBE": [0.22, 0.87, 4.5, 6.1, 7.1], "bonds_at_the_saddle": "N–H 1.46 Å", "log10_prefactor": 13.7}, {"step": "NH3* → NH3(g)", "times": "4", "rev-vdW-DF2": [1.11, 1.11, 5.1, 7.0, 8.2], "r²SCAN+rVV10": [1.31, 1.31, 3.0, 5.2, 6.8], "optB88-vdW": [1.07, 1.07, 5.5, 7.3, 8.5], "RPBE": [0.6, 0.6, 10.5, 11.4, 12.1], "log10_prefactor": 16.7}]}]}, "competing_reactions": {"fastest_steps_of_each_reactant_and_ligand": {"Ni(iPr-amd)2*": [{"step": "Ni(iPr-amd)2* → Ni(iPr-amd)* + iPr-amd*", "values": "as above"}, {"step": "Ni(iPr-amd)2* + H* → Ni(iPr-amd)* + HiPr-amd*", "note": "Its top isn't a converged saddle, but is held where a learned potential's was.", "rev-vdW-DF2": [-1.85, 0.66, 5.2, 6.4, 7.3], "r²SCAN+rVV10": [-1.99, 0.66, 5.3, 6.4, 7.3], "optB88-vdW": [-1.57, 0.96, 2.0, 3.8, 5.0], "RPBE": [0.4, 8.0, 8.7, 9.2], "log10_prefactor": 12.2}, {"step": "Ni(iPr-amd)2* → Ni(CH3CH(CH2)NC(CH3)NCH(CH3)CH3)(iPr-amd)* + H*", "rev-vdW-DF2": [-0.95, 0.97, 3.5, 5.1, 6.3], "r²SCAN+rVV10": [-1.22, 0.93, 4.0, 5.5, 6.6], "optB88-vdW": [-0.81, 1.21, 1.0, 3.0, 4.5], "RPBE": [5.8, 7.0, 7.9], "bonds_at_the_saddle": "C–H 1.64 Å", "log10_prefactor": 13.7}, {"step": "Ni(iPr-amd)2* → Ni(iPr-amd)2(g)", "rev-vdW-DF2": [4.24, 4.24, -22.2, -14.4, -8.9], "r²SCAN+rVV10": [4.64, 4.64, -26.4, -17.9, -11.9], "optB88-vdW": [4.41, 4.41, -24.0, -15.9, -10.2], "RPBE": [13.0, 13.1, 13.1], "log10_prefactor": 22.9}], "SiHCl3*": [{"step": "SiHCl3* → SiCl3* + H*", "values": "as above"}, {"step": "SiHCl3* → SiHCl2* + Cl*", "rev-vdW-DF2": [-0.59, 0.27, 10.0, 10.5, 10.8], "r²SCAN+rVV10": [-0.68, 0.3, 9.6, 10.2, 10.6], "optB88-vdW": [-0.61, 0.25, 10.1, 10.6, 10.9], "RPBE": [-0.5, 0.26, 10.0, 10.5, 10.8], "bonds_at_the_saddle": "Cl–Si 3.03 Å", "log10_prefactor": 12.8}, {"step": "SiHCl3* → SiHCl3(g)", "rev-vdW-DF2": [1.02, 1.02, 6.6, 8.4, 9.6], "r²SCAN+rVV10": [1.24, 1.24, 4.2, 6.4, 7.9], "optB88-vdW": [7.0, 8.7, 9.9], "RPBE": [-0.14, 0.0, 13.0, 13.1, 13.1], "log10_prefactor": 17.3}], "H2*": [{"step": "H2* → H2(g)", "values": "as above"}, {"step": "H2* → 2 H*", "values": "as above"}], "iPr-amd*": [{"step": "iPr-amd* → CH3CH(CH3)NCCH3* + CH3CH(CH3)N*", "values": "as above"}, {"step": "iPr-amd* → CH3CH(CH2)NC(CH3)NCH(CH3)CH3* + H*", "rev-vdW-DF2": [-0.49, 0.99, 3.1, 4.7, 5.9], "r²SCAN+rVV10": [-0.66, 1.0, 3.0, 4.6, 5.8], "optB88-vdW": [-0.45, 1.09, 2.1, 3.8, 5.1], "RPBE": [-0.5, 1.13, 1.7, 3.5, 4.8], "bonds_at_the_saddle": "C–H 1.67 Å", "log10_prefactor": 13.4}]}, "the_precursor_alone": {"about": "One dose and purge of the precursor on the clean face at 400 °C, in rev-vdW-DF2's simulation.", "gases_given_off_less_taken_up_per_nm2": {"H2(g)": 7.6, "Ni(iPr-amd)2(g)": -2.6, "CH3CH(CH3)NCHCH3(g)": 1.8, "CH3CCH(g)": 1.3, "CH3CN(g)": 1.2, "CH3CH(CH3)NCCH2(g)": 0.76, "C2H2(g)": 0.41}, "left_on_each_nm2": {"N*": 3.2, "CH2CCH*": 2.6, "SiN(C(CH3)(NCH(CH3)2))(CH(CH3)2)*": 1.6, "Si*": 0.79, "Ni*": 0.48}, "one_of_its_routes": "5 NiSi(s) + Ni(iPr-amd)2(g) → 3 Ni2Si(s) + 2 SiN(C(CH3)(NCH(CH3)2))(CH(CH3)2)*", "steps": [{"step": "Ni(iPr-amd)2(g) → Ni(iPr-amd)2*", "values": "as above"}, {"step": "Ni(iPr-amd)2* → Ni(iPr-amd)* + iPr-amd*", "values": "as above"}, {"step": "Ni(iPr-amd)* → Ni* + iPr-amd*", "values": "as above"}, {"step": "Ni* → Ni(s)", "values": "as above"}, {"step": "2 NiSi(s) → Ni2Si(s) + Si*", "times": "5/2", "reaction_energy_eV": {"rev-vdW-DF2": 0.1, "r²SCAN+rVV10": 0.01, "optB88-vdW": 0.14, "RPBE": 0.05}}, {"step": "iPr-amd* + Si* → SiN(C(CH3)(NCH(CH3)2))(CH(CH3)2)*", "times": "2", "rev-vdW-DF2": [0.24, 4.3, 5.7, 6.7], "r²SCAN+rVV10": [0.35, 0.8, 3.8, 5.3, 6.3], "optB88-vdW": [0.3, 0.89, 2.8, 4.5, 5.6], "RPBE": [0.3, 9.1, 9.7, 10.1], "bonds_at_the_saddle": "N–Si 2.23 Å", "log10_prefactor": 12.3}, {"step": "1/2 Ni(s) + Si* → 1/2 NiSi2(s)", "times": "2", "values": "as above"}, {"step": "2/3 NiSi2(s) → 1/3 Ni2Si(s) + Si*", "times": "3/2", "reaction_energy_eV": {"rev-vdW-DF2": -0.15, "r²SCAN+rVV10": -0.14, "optB88-vdW": -0.12, "RPBE": -0.15}}]}, "by_thermodynamics": {"about": "Each reactant's most favourable overall reaction by itself or with the film, whatever its rate, among the calculated solids and this network's gases, by rev-vdW-DF2's free energy at 300 °C.", "Ni(iPr-amd)2": {"reaction": "39 NiSi(s) + Ni(iPr-amd)2(g) → 20 Ni2Si(s) + Si3N4(s) + 16 SiC(s) + 17 H2(g)", "electronic energy, and free energy at 200, 300 and 400 °C with each gas at 1 bar, in eV": {"rev-vdW-DF2": [-6.09, -18.01, -19.75, -21.46], "r²SCAN+rVV10": [-8.23, -20.15, -21.89, -23.6], "optB88-vdW": [-7.75, -19.67, -21.41, -23.12], "RPBE": [-1.2, -13.12, -14.86, -16.57]}, "agreement": "The functionals agree on the sign at 300 °C, where they differ by up to 7.03 eV, or 36% of its mean size."}, "SiHCl3": {"reaction": "1/4 NiSi(s) + SiHCl3(g) → 1/4 NiSi2(s) + 3/4 SiCl4(g) + 1/2 H2(g)", "electronic energy, and free energy at 200, 300 and 400 °C with each gas at 1 bar, in eV": {"rev-vdW-DF2": [0.0, -0.08, -0.09, -0.1], "r²SCAN+rVV10": [-0.03, -0.1, -0.11, -0.12], "optB88-vdW": [0.03, -0.04, -0.05, -0.06], "RPBE": [0.07, 0.0, -0.01, -0.02]}, "agreement": "The functionals agree on the sign at 300 °C, where they differ by up to 0.10 eV."}, "H2": "none"}, "decomposition_in_the_gas": {"method": "Single points in Gaussian bases in our DFT code, on PBE0-D3(BJ) structures, for the single steps that a search with the learned potential OrbMol-v2 found likeliest. Saddles have transition-state theory's rates, and bonds that break without one a ceiling, from rejoining at every collision. The rates are for 10 Pa of the vapour in 100 Pa of N2, and are forward ones alone, so less is lost where the products rejoin. Surfaces, chains and routes of several steps aren't counted, and can be far faster. Against 5 measured rates of silanes' and aluminium alkyls' eliminations at high pressure, the rates were off by a mean factor of 18.1 in ωB97M-V, 19.8 in PBE0-D3(BJ) and 86.0 in r²SCAN-D4. As free-energy barriers, in ωB97M-V, 8 differences between them of over 0.2 eV (0.68 on average) were 29% off, and 100% had the right sign. So ωB97M-V missed our pass mark (tenfold, with differences under 50% off and 85% right in sign). No transition metal's rate was checked, nor the slowing at low pressure. These rates aren't in the simulation.", "Ni(iPr-amd)2": {"no_result": "It isn't given here."}, "SiHCl3": {"fastest_at_400_°C": "SiHCl3 → SiCl2 + HCl", "log10 of the calculated channels' forward rate per second at 200, 300 and 400 °C": {"ωB97M-V": [-18.0, -12.5, -8.6], "PBE0-D3(BJ)": [-16.2, -11.0, -7.4], "r²SCAN-D4": [-15.6, -10.5, -7.0], "ωB97M(2)": [-18.8, -13.1, -9.2], "CCSD(T)": [-18.4, -12.8, -8.9]}}, "H2": {"fastest_at_400_°C": "H2 → 2 H", "log10 of a ceiling on the calculated channels' forward rate per second at 200, 300 and 400 °C": {"ωB97M-V": [-39.8, -31.6, -25.8], "PBE0-D3(BJ)": [-38.0, -30.1, -24.5], "r²SCAN-D4": [-39.4, -31.3, -25.6], "ωB97M(2)": [-39.8, -31.6, -25.8], "CCSD(T)": [-40.2, -31.9, -26.1]}}}}, "simulated_growth": {"about": "Simulated every 25 °C. Growth is the metal's atoms a nm² in the last cycle, and counts from 0.15. It's unlimited, as in chemical vapour deposition, if it's over 30 or if a dose of the precursor by itself still deposits over a quarter as much after 200 to 1,900 s of it, on the shared steps, which lack any traps or routes that this cycle's add. That deposit may then still be changing, by tenfold or more. What one reactant deposits otherwise is named at about that share, and etching is a net loss of the metal. Such rates assume an endless supply of gas. Self-limited growth needn't be saturated, since the cycle may clear the residues that stop a reactant by itself. A window is where growth is self-limited, the metal's share of the deposit is within 9 at.% of the film's, the precursor doesn't go on depositing with its residues, and no foreign solid is named. One is named only if it's favoured at the end of every dose (in unlimited growth, of the precursor's), among the elements and the incomplete set of compounds, nearly all binary, that were calculated. The face also has to hold over one atom a nm² of each of its foreign elements, even if only in whole ligands, so a solid may be favoured within a window too. Of several, the one that gains most for each of its atoms is named, though another may be more stable. Wherever growth passed those tests as self-limited, up to five cycles were also run with the precursor's dose 100 times as long, and likewise with that of any co-reactant with Al or Zn. The precursor's part of a deposit is its metal, and that co-reactant's is all the rest. Unless that part was then under 4.5 atoms a nm², or under 7.5 times the usual growth, whole runs followed with the dose 10 and 100 times as long, and one that swings gives its mean. A rise from one length to the next is steep if each usual dose's length adds over 0.15 atoms a nm², and over a quarter of the usual growth. Growth doesn't count as self-limited where that part passes 45 atoms a nm² (80 for the precursor on a metal, with a co-reactant of Si or B, or with one of Al or Zn where the precursor alone deposits under 0.15) with or after a steep rise, even if it then levels off. Where the hundredfold dose gave under 45, but over 13.5 and over 22.5 times the usual growth, a dose 1,000 times as long was run too, which counts only if its own rise is steep. All those runs start from the clean face, which a longer dose can poison sooner, so a rise can be missed. The amounts are given up to 400 °C, and not for the further runs. All four functionals put every checked deposition from a halide, a carbonyl or RuO4 too far uphill, by about half of its enthalpy's mean size, so a lack of growth, or etching, may be false even where they agree.", "doubt": "Any metal from the precursor by itself grows at this compound face's rates, though it would soon cover the face, so such growth may be false. As the precursor lands, a ligand already lets go of much of its hold on the metal, so its binding includes that, and its first barriers aren't those of the whole molecule. Whether a search finds such a form is partly chance, and can make similar precursors' binding differ by over 2 eV. The precursor's carbon has no sink in the model's main runs, so any that stays shuts the face, and limits the growth by assumption. A lack of deposition by the precursor alone, or a window's upper end, is therefore no sign that it's stable. In the other limit, if its carbon can also become graphite with no barrier, which may be too easy, the precursor alone still stops up to 650 °C in rev-vdW-DF2. Other residues, or fragments that don't reach bare C, can still shut the face, so that is no sign of stability either. At 250 °C in r²SCAN+rVV10, where no growth is given, Ni starts to deposit within 200 more cycles, though perhaps not as the pure film. A functional was run so long at one temperature at most, so growth may start late at others too. Near or below the simulated amounts of Ni*, DFT's layers rebuild the face or react, so their saturation is unsure, and a real face may go on reacting.", "rev-vdW-DF2": {"outcomes": {"50 to 175 °C": "no growth of NiSi, with solid Si3N4 favoured", "200 °C": "no growth of NiSi, with solid C favoured", "225 to 250 °C": "self-limited growth, off the film's composition, with solid C favoured", "275 to 325 °C": "self-limited growth, off the film's composition, with solid Si3N4 favoured", "350 to 450 °C": "self-limited growth, off the film's composition", "475 to 575 °C": "self-limited growth, off the film's composition; a dose converts or removes nearly all of the main solid within reach, so the amounts may depend on that assumed depth", "600 °C": "unlimited growth, off the film's composition; a dose converts or removes nearly all of the main solid within reach, so the amounts may depend on that assumed depth", "625 to 650 °C": "unlimited growth, off the film's composition"}, "°C": [100, 150, 200, 250, 300, 350, 400], "Ni in a cycle": [0, 0.0078, 0.051, 0.82, 0.92, 1.1, 1.1], "Si in a cycle": [0, 0, 0.025, 0.41, 0.44, 0.49, 0.46], "Ni from the precursor alone, with no sink for its carbon": [0, 0, 0, 0, 0, 0, 0], "Ni from the precursor alone, if its residues can form solids, and its carbon graphite, with no barrier": [0, 0, 0, 0, 0, 0, 0], "still_changing_in_the_last_cycle": "150 °C", "C left in broken ligands by its first dose": [27, 27, 27, 27, 23, 23, 21], "at_200_°C_where_the_cycles_give_no_growth": {"left_on_each_nm2": {"Cl*": 4.8, "CH2C(CH2)N*": 3.4, "Ni*": 0.82, "CH3C(CH)N*": 0.34}, "most_limiting_step": "CH3CH(CH3)NH* + H* → CH3CH(CH3)NH2*, in the dose and purge of H2. Its barrier on the bare face is 0.99 eV. Made ten times faster both ways, it raises the growth a few cycles later from 0.051 to 0.12, the most of 22 tried that pile up no residue. Over the last 20 of 200 more cycles the mean growth is 0.14 with that haste, and 0.054 without."}}, "r²SCAN+rVV10": {"outcomes": {"50 to 250 °C": "no growth of NiSi, with solid Si3N4 favoured", "275 to 300 °C": "self-limited growth, off the film's composition, with solid Si3N4 favoured", "325 to 425 °C": "self-limited growth, off the film's composition, with solid C favoured", "450 °C": "self-limited growth, off the film's composition, with solid Si3N4 favoured", "475 °C": "etching, with solid Si3N4 favoured", "500 °C": "etching", "525 to 650 °C": "etching; a dose converts or removes nearly all of the main solid within reach, so the amounts may depend on that assumed depth"}, "°C": [100, 150, 200, 250, 300, 350, 400], "Ni in a cycle": [-0.0092, 0, 0.05, 0.062, 1.0, 1.3, 1.4], "Si in a cycle": [-0.0094, 0, 0.025, 0.03, 0.52, 0.62, 0.68], "Ni from the precursor alone, with no sink for its carbon": [0.02, 0, 0, 0, 0, 0, 0], "Ni from the precursor alone, if its residues can form solids, and its carbon graphite, with no barrier": [0.02, 0, 0, 0, 0, 0, 0], "still_changing_in_the_last_cycle": "75 to 100 and 225 to 250 °C", "C left in broken ligands by its first dose": [16, 27, 27, 27, 27, 24, 24], "at_250_°C_where_the_cycles_give_no_growth": {"left_on_each_nm2": {"Cl*": 5.1, "CH2C(CH2)N*": 3.5, "Ni*": 1.9, "CH3C(CH)N*": 0.26}, "Ni in a cycle, as the mean of the last 20 of 200 more": 0.2, "most_limiting_step": "CH3C(CH)N* → CH3CN* + CH*, in the dose and purge of H2. Its barrier on the bare face is 1.32 eV. Made ten times faster both ways, it raises the growth a few cycles later from 0.057 to 0.56, the most of 49 tried that pile up no residue. Over the last 20 of 200 more cycles the mean growth is 0.67 with that haste, and 0.2 without."}}, "optB88-vdW": {"outcomes": {"50 to 300 °C": "no growth of NiSi, with solid Si3N4 favoured", "325 to 350 °C": "self-limited growth, off the film's composition, with solid Si3N4 favoured", "375 to 475 °C": "self-limited growth, off the film's composition", "500 °C": "no growth of NiSi", "525 to 575 °C": "etching", "600 to 650 °C": "etching; a dose converts or removes nearly all of the main solid within reach, so the amounts may depend on that assumed depth"}, "°C": [100, 150, 200, 250, 300, 350, 400], "Ni in a cycle": [0, 0, 0.12, 0.13, 0.38], "Si in a cycle": [0, 0, -0.023, 0.057, 0.058, 0.091, 0.14], "Ni from the precursor alone, with no sink for its carbon": [0, 0, 0, 0.0053, 0, 0, 0], "Ni from the precursor alone, if its residues can form solids, and its carbon graphite, with no barrier": [0, 0, 0, 0, 0, 0, 0], "still_changing_in_the_last_cycle": "200 to 225 °C", "earlier_cycles_that_did_grow_where_the_last_doesn't,_if_ten_or_more": {"225 °C": 17, "250 °C": 10}, "C left in broken ligands by its first dose": [27, 27, 27, 27, 22, 16, 15], "at_300_°C_where_the_cycles_give_no_growth": {"left_on_each_nm2": {"N*": 6.5, "Ni*": 5.4, "Cl*": 3.1, "NiCl*": 0.87}, "most_limiting_step": "NH3* → NH3(g), in the dose and purge of H2. Its barrier on the bare face is 1.07 eV. Made ten times faster both ways, it raises the growth a few cycles later from 0.13 to 0.44, the most of 32 tried that pile up no residue. Over the last 20 of 200 more cycles the mean growth is 0.45 with that haste, and 0.13 without."}}, "RPBE": {"outcomes": {"50 to 100 °C": "no growth of NiSi", "125 to 250 °C": "no growth of NiSi, with solid C favoured", "275 to 350 °C": "self-limited growth, off the film's composition", "375 to 550 °C": "no growth of NiSi", "575 to 650 °C": "etching"}, "°C": [100, 150, 200, 250, 300, 350, 400], "Ni in a cycle": [0, 0, 0.41, 0.16, 0.13], "Si in a cycle": [-0.008, 0, 0.0076, 0, 0.2, 0.081, 0.064], "Ni from the precursor alone, with no sink for its carbon": [0, 0.026, 0, 0, 0], "Ni from the precursor alone, if its residues can form solids, and its carbon graphite, with no barrier": [0, 0, 0.022, 0, 0, 0], "still_changing_in_the_last_cycle": "100 and 200 to 275 °C", "earlier_cycles_that_did_grow_where_the_last_doesn't,_if_ten_or_more": {"200 °C": 32, "225 °C": 45, "250 °C": 66}, "C left in broken ligands by its first dose": [3.5, 0.53, 0.39, 0.26], "at_250_°C_where_the_cycles_give_no_growth": {"most_limiting_step": "iPr-amd* → CH3CH(CH3)NCCH3* + CH3CH(CH3)N*, in the dose and purge of SiHCl3. Its barrier on the bare face is 0.94 eV. Made ten times faster both ways, it raises the growth a few cycles later from 0.11 to 0.2, the most of 37 tried that pile up no residue. Over the last 20 of 200 more cycles the mean growth is 0.19 with that haste, and 0.11 without."}}, "rev-vdW-DF2, if every adsorbate crowds every other": {"50 to 175 °C": "no growth of NiSi, with solid Si3N4 favoured", "275 °C": "self-limited growth, off the film's composition, with solid C favoured", "300 to 325 °C": "self-limited growth, off the film's composition, with solid Si3N4 favoured", "350 °C": "self-limited growth, off the film's composition, with solid Si3N4 favoured; a dose converts or removes nearly all of the main solid within reach, so the amounts may depend on that assumed depth", "375 °C": "self-limited growth, off the film's composition; a dose converts or removes nearly all of the main solid within reach, so the amounts may depend on that assumed depth", "400 to 425 °C": "self-limited growth, off the film's composition", "450 to 475 °C": "self-limited growth, off the film's composition, with solid Si3N4 favoured", "500 to 525 °C": "self-limited growth, off the film's composition", "550 to 575 °C": "self-limited growth, off the film's composition; a dose converts or removes nearly all of the main solid within reach, so the amounts may depend on that assumed depth", "600 to 625 °C": "growth, off the film's composition; a dose converts or removes nearly all of the main solid within reach, so the amounts may depend on that assumed depth; the deposit rises steeply with a longer dose of Ni(iPr-amd)2, to several layers", "650 °C": "unlimited growth, off the film's composition"}, "rev-vdW-DF2, if a metal atom can join or leave the film with one halogen, as at a kink": {"50 to 175 °C": "no growth of NiSi, with solid Si3N4 favoured", "200 °C": "no growth of NiSi, with solid C favoured", "225 to 250 °C": "self-limited growth, off the film's composition, with solid C favoured", "275 to 325 °C": "self-limited growth, off the film's composition, with solid Si3N4 favoured", "350 to 450 °C": "self-limited growth, off the film's composition", "475 to 575 °C": "self-limited growth, off the film's composition; a dose converts or removes nearly all of the main solid within reach, so the amounts may depend on that assumed depth", "600 °C": "unlimited growth, off the film's composition; a dose converts or removes nearly all of the main solid within reach, so the amounts may depend on that assumed depth", "625 to 650 °C": "unlimited growth, off the film's composition"}}, "one_simulated_cycle": {"about": "Cycle 12 of rev-vdW-DF2's simulation at 325 °C, on each nm². Only the largest amounts are given.", "doses": [{"dose": "Ni(iPr-amd)2", "gases_given_off_less_taken_up": {"H2(g)": 3.8, "Ni(iPr-amd)2(g)": -1.1, "CH3CH(CH3)NCHCH3(g)": 0.91, "CH3CH(CH3)NCCH2(g)": 0.85, "CH3CCH(g)": 0.51, "CH3CN(g)": 0.31, "C2H2(g)": 0.29}, "left_after_its_purge": {"Ni*": 5.2, "N*": 5.1, "Cl*": 1.3, "CH2CCH*": 1.2, "NiCl*": 0.68, "SiN(C(CH3)(NCH(CH3)2))(CH(CH3)2)*": 0.17}, "change_in_solids": {"Ni2Si(s)": -1.4, "Ni31Si12(s)": 0.1, "Ni3Si(s)": 0.032}}, {"dose": "SiHCl3", "gases_given_off_less_taken_up": {"SiHCl3(g)": -15, "SiCl2(g)": 14, "HCl(g)": 11, "H2(g)": 2.1, "CH3CCH(g)": 0.34, "SiCl4(g)": 0.15, "CH3CH(CH3)NCCH2(g)": 0.12}, "left_after_its_purge": {"Cl*": 5.8, "N*": 5.3, "Ni*": 4.7, "CH2CCH*": 1.1, "NiCl*": 0.5, "NiCl2*": 0.069}, "change_in_solids": {"Ni2Si(s)": 1.9, "Ni31Si12(s)": -0.099, "Ni3Si(s)": -0.033}}, {"dose": "H2", "gases_given_off_less_taken_up": {"H2(g)": -6.8, "HCl(g)": 4.4, "NH3(g)": 1.9, "C2H4(g)": 0.9, "CH3CHCH2(g)": 0.51}, "left_after_its_purge": {"Ni*": 4.8, "N*": 3.4, "Cl*": 1.5, "NiCl*": 0.46, "C*": 0.057}, "change_in_solids": {"Ni2Si(s)": -0.094}}]}, "simulated_window_up_to_400_°C": {"rev-vdW-DF2": "none", "r²SCAN+rVV10": "none", "optB88-vdW": "none", "RPBE": "none", "agreement": "No functional has one.", "rev-vdW-DF2, if every adsorbate crowds every other": "none", "rev-vdW-DF2, if a metal atom can join or leave the film with one halogen, as at a kink": "none", "self-limited growth, without the window's other conditions": {"rev-vdW-DF2": "225 to 400 °C", "r²SCAN+rVV10": "275 to 400 °C", "optB88-vdW": "325 to 400 °C", "RPBE": "275 to 350 °C"}}}